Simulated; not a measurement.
{"formula": "Ca(BH4)2", "space_group": "Fddd", "property": "orbital make-up of the electronic states", "method": {"name": "r²SCAN, with Löwdin's projections of the states", "program": "our DFT code", "known_error": "In our tests on 61 crystals, our DFT code and VASP agreed within 0.05 eV on a centre and 1 point on a share nine times in ten, but another choice of orbitals often changes a share by 10 to 60% of itself, and typically moves a centre by 0.1 eV, or by 0.3 for an early metal's d and 0.7 for a metal's p."}, "notes": ["Our DFT code projects the states on free atoms' orbitals, made orthogonal by Löwdin's method, and our own script averages over energy, so counts and shares are approximate.", "A shell's centre is the mean energy of the middle 80% of its filled states, over all its element's atoms, and its marks are the means around their 10% and 90% points. Its count includes its share of the bonds, so a formally empty shell has one too.", "Energies are from the valence-band top, and states are counted down to −12 eV, or −17 for B 2p. A shell may have gaps between its marks, so its centre is a mean and needn't be a level. Weight in a distant band can pull a mark far out, and the centre too.", "The shares of the highest filled and the lowest empty state are means over any states that are degenerate with them. Those within 0.3 eV can differ, since a flatter band nearby can outweigh that state.", "The rest of the states lies in shells that aren't named, such as most elements' outer s, or in no orbital, as between the atoms. Most metals' empty p shells aren't projected on, so their neighbours' counts and shares take in part of that weight.", "The empty d shell of Ca is projected on for the shares, and not for the counts.", "The d shell of Ca is wide enough to take in part of the neighbours' states, so its weight in the filled states can be too high.", "The remaining notes are on the crystal's structure and ground state.", "The gap in r²SCAN is typically 20 to 30% too narrow, by our tests."], "structure": {"origin_choice": 2, "cell": {"a": 7.351, "b": 8.746, "c": 12.969}, "sites": [["Ca", "8a", 0.125, 0.125, 0.125], ["B", "16g", 0.125, 0.125, 0.3487], ["H", "32h", 0.0119, 0.3719, 0.205], ["H", "32h", 0.1108, 0.0126, 0.4031]], "relaxed_in": "r²SCAN", "starting_structure": "a calculated one from the Materials Project"}, "values": {"filled_shells": {"B 2p": {"electrons_per_atom": 2.8, "centre_eV": -1.21, "lower_mark_eV": -2.2, "upper_mark_eV": -0.4}, "H 1s": {"electrons_per_atom": 1.0, "centre_eV": -2.38, "lower_mark_eV": -6.6, "upper_mark_eV": -0.5}}, "shares_within_0.3_eV_of_the_valence_band_top_percent": {"H 1s": 49, "B 2p": 48, "Ca 3d": 1, "the rest": 1}, "shares_within_0.3_eV_of_the_conduction_band_bottom_percent": {"Ca 3d": 71, "B 2p": 18, "H 1s": 7, "the rest": 4}, "shares_of_the_highest_filled_state_percent": {"H 1s": 51, "B 2p": 47, "Ca 3d": 2, "the rest": 1}, "shares_of_the_lowest_empty_state_percent": {"Ca 3d": 70, "B 2p": 18, "H 1s": 7, "the rest": 4}}, "ground_state": {"method": "r²SCAN", "program": "our DFT code", "energy_above_hull_meV_per_atom": 0, "magnetic_order": "none"}, "notes_on_the_results": {"notes": ["The remaining notes are on the crystal's structure and ground state.", "The crystal's relaxation began in space group Fdd2 with 22 atoms in the primitive cell, and ended within 0.03 Å of the higher symmetry of space group Fddd."]}, "run_times": {"this_property": ["Our DFT code, r²SCAN single point with density of states, 2 runs (22 atoms, 5×5×5 k-mesh, 11×11×11 k-mesh for the density of states): 23 to 24 s each on 16 vCPUs (AMD EPYC).", "Of these, the runs added for the analysis of the shells (methods run: r²SCAN) used 6.4 vCPU-minutes.", "Of these, the runs added for the analysis of the band edges (methods run: r²SCAN) used 6.1 vCPU-minutes.", "A calculation may also rest on runs that weren't added for it."]}}